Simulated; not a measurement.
{"formula": "Y4CS2", "space_group": "Cmmm", "property": "relaxed structure and formation energy", "method": {"name": "r²SCAN", "program": "dft", "known_error": "On compounds other than oxides and halides in our tests, it missed measured formation enthalpies by 0.06 eV per atom and volumes by 1.6% on average. Its competing phases and elements may have used any of our builds. Put on one zero, their energies agreed within 0.13 meV per atom in nine of ten, but about one magnetic run in fifty ended in another state."}, "notes": ["A learned potential took the relaxation's first steps, and DFT finished it. No distortion of lower symmetry was looked for, except any that an order of spins or orbitals brings, so the crystal may be unstable against one.", "The hull is built from a list of measured and predicted phases of these elements, in the same method. Most of those were relaxed by a learned potential and then loosely by DFT, which in a few left the potential's cell as it was.", "In our tests the cohesive energies of 22 transition metals missed by 0.4 eV per atom on average, and a compound carries its elements' errors in proportion.", "The states at the Fermi level are averaged over about 0.1 eV.", "A label such as Y1 counts that element's sites, in the structure's order.", "The formation energy is relative to hcp Y (ferromagnetic in r²SCAN, unlike the real metal; the moments lower that metal by about 40 meV per Y atom), graphite and orthorhombic S₈.", "Our list of phases has no other structure of this formula, so none was compared."], "values": {"formation_energy_eV_per_atom": -1.522, "energy_above_hull_meV_per_atom": 46, "cohesive_energy_eV_per_atom": 5.81, "band_gap_eV": 0.0, "states_at_fermi_level_per_eV_per_atom": 0.41, "unenhanced_sommerfeld_coefficient_mJ_per_K2_per_mol_of_atoms": 0.98, "density_g_per_cm3": 4.51, "volume_Å3_per_atom": 22.69, "magnetic_order": "none", "dimensions_of_bonding": 3, "is_polar": false, "nearest_neighbours_Å": {"Y–C": 2.48, "Y–S": 2.72}, "neighbours": {"Y1": "2 C at 2.55 Å, 2 S at 2.72 Å and 5 Y (1 at 3.42 and 4 at 3.56 Å)", "Y2": "1 C at 2.48 Å, 4 S at 2.72 Å and 4 Y at 3.56 Å [YCS₄ square pyramid]", "C": "6 Y (2 at 2.48 and 4 at 2.55 Å)", "S": "6 Y at 2.72 Å"}, "lowest_mixture_of_other_formulas": [{"formula": "Y3CS2", "space_group": "C2/m", "share_of_atoms": 0.857, "formation_energy_eV_per_atom": -1.829, "structure_is_by_analogy": true}, {"formula": "Y", "share_of_atoms": 0.143}], "energy_above_that_mixture_meV_per_atom": 46}, "structure": {"cell": {"a": 7.733, "b": 10.85, "c": 3.787}, "sites": [["Y", "4g", 0.2792, 0, 0], ["Y", "4j", 0, 0.271, 0.5], ["C", "2c", 0.5, 0, 0.5], ["S", "4e", 0.25, 0.25, 0]], "relaxed_in": "r²SCAN", "before_relaxation": {"source": "a calculated one from the Alexandria database", "space_group": "Cmmm", "cell": {"a": 7.774, "b": 10.858, "c": 3.79}, "sites": [["Y", "4g", 0.2812, 0, 0], ["Y", "4j", 0, 0.2704, 0.5], ["C", "2c", 0.5, 0, 0.5], ["S", "4e", 0.25, 0.25, 0]]}}, "notes_on_the_results": {"notes": ["Through its 2 C and 2 S, Y1 shares edges with 5 Y, and corners with 10 Y (Y–C/S–Y 96 to 180°). Through its 1 C and 4 S, Y2 shares edges with 8 Y, and corners with 9 Y (Y–S/C–Y 98 to 180°).", "The relaxed crystal is itself among the listed phases, one from Alexandria.", "No lower state came from starting with parallel spins."]}, "run_times": {"relaxation_and_ground_state": ["The learned potential PET-MAD, first guess at the structure, which DFT may not use (7 atoms): 13 s on 4 vCPUs (AMD EPYC).", "r²SCAN single point, 5 runs (7 atoms): from 4 s (224 k-points, light settings) to 13 s (600 k-points) on 4 vCPUs (Intel Xeon), summing to 46 s.", "r²SCAN relaxation (7 atoms, 240 k-points, 5 steps): 7 s on 4 vCPUs (Intel Xeon 6975P-C).", "r²SCAN single point with band energies (7 atoms, 288 k-points, bands at 246 k-points): 21 s on 4 vCPUs (Intel Xeon Platinum 8488C).", "Together these used 5.8 vCPU-minutes."]}}